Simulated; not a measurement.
{"formula": "ZrRhZn4", "space_group": "F-43m", "property": "Bader charges", "method": {"name": "r²SCAN, with Bader's analysis of the density", "program": "our DFT code", "known_error": "In our tests on over 100 crystals, our DFT code's and VASP's mean charges of an element differed by 0.01 e in the median, and by about 0.3 e at most, in perchlorates, where our DFT code's match a calculation with all the electrons."}, "notes": ["A Bader charge is not an oxidation state: in a salt it's usually smaller, and in an alloy it also counts how the atoms share the space.", "Our own script averages the atoms' charges, and gives any maximum of the density on a bond between two like atoms of a non-metal or metalloid to those atoms.", "Electrons between the atoms, as in an electride, count as an atom's unless the density has a maximum there.", "The remaining notes are on the crystal's structure and ground state.", "r²SCAN can give a metal moments that are too large, or that the real one lacks, and can choose the wrong order."], "structure": {"cell": {"a": 7.057}, "sites": [["Zr", "4a", 0, 0, 0], ["Rh", "4c", 0.25, 0.25, 0.25], ["Zn", "16e", 0.6247, 0.6247, 0.6247]], "relaxed_in": "r²SCAN", "starting_structure": "a calculated one from the Alexandria database"}, "values": {"mean_charges_e": {"Zr": 1.51, "Rh": -0.8, "Zn": -0.18}, "mean_basin_volumes_Å3": {"Zr": 14.3, "Rh": 20.0, "Zn": 13.4}}, "ground_state": {"method": "r²SCAN", "program": "our DFT code", "energy_above_hull_meV_per_atom": 62, "magnetic_order": "ferromagnetic"}, "run_times": {"this_property": ["Our DFT code, r²SCAN single point with Bader charges (6 atoms, 1,024 k-points, spin-polarised): 42 s on 4 vCPUs (Intel Xeon)."]}}